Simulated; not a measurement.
{"formula": "Bi2SF4", "space_group": "P4_2/mnm", "property": "spin–orbit splittings at the band edges", "method": {"name": "r²SCAN with spin–orbit coupling", "program": "dft", "known_error": "In our tests on 11 semiconductors with no atom heavier than tellurium, r²SCAN's split-off energies were typically 5% under the measured ones (in Carrier and Wei, arXiv:cond-mat/0403409), while its gaps are usually too narrow, and its spin splittings have had only one test against measurement (Sakano et al., arXiv:1205.3005)."}, "notes": ["The bands, and so the gap, were made self-consistent with spin–orbit coupling, with no atom moved.", "The crystal has an inversion, which with time reversal keeps every level twofold, so no band's spins are split.", "The remaining notes are on the crystal's structure and ground state.", "Without spin–orbit coupling, the gap in r²SCAN of a compound of Pb, Bi or Po can be far wider than the real one, as it is in PbTe and Bi₂Te₃.", "With spin–orbit coupling a gap in r²SCAN is usually too narrow, so it needn't be nearer the real one than the gap without."], "values": {"r²SCAN_gap_without_the_coupling_eV": 2.01, "r²SCAN_gap_with_the_coupling_eV": 1.07, "valence_top_at": "M", "conduction_bottom_at": "Γ", "valence_spin_splitting_meV": 0, "valence_spin_splitting_coefficient_α_eV_Å": 0, "conduction_spin_splitting_meV": 0, "conduction_spin_splitting_coefficient_α_eV_Å": 0}, "structure": {"cell": {"a": 7.305, "c": 3.895}, "sites": [["Bi", "4f", 0.2839, 0.2839, 0], ["S", "2a", 0, 0, 0], ["F", "8i", 0.1642, 0.5899, 0]], "relaxed_in": "r²SCAN", "starting_structure": "a calculated one from the Alexandria database"}, "ground_state": {"method": "r²SCAN", "program": "dft", "energy_above_hull_meV_per_atom": 52, "magnetic_order": "none"}, "notes_on_the_results": {"notes": ["Without the coupling, neither edge is a threefold level that lies clear of the other bands, so no split-off energy is given."]}, "run_times": {"this_property": ["r²SCAN+SOC single point with band energies (14 atoms, 48 k-points, with a search for the band edges over many further k-points): 10 s on 16 vCPUs (AMD EPYC)."]}}